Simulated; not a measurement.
{"formula": "MgS2O6·6H2O", "space_group": "P-1", "property": "relaxed structure and formation energy", "method": {"name": "r²SCAN+rVV10", "program": "dft", "known_error": "On molecular and organic crystals with hydrogen in our tests, none with a Hubbard U, it put 14 formation energies 0.1 eV per atom below their measured enthalpies, and made volumes 5% too small, on average. Its competing phases and elements may have used any of our builds. Put on one zero, their energies agreed within 0.13 meV per atom in nine of ten, but about one magnetic run in fifty ended in another state."}, "notes": ["The hull is built from a list of measured and predicted phases of these elements, in the same method. Most of those were relaxed by a learned potential and then loosely by DFT, which in a few left the potential's cell as it was.", "The formation energy leaves out zero-point energy, which matters with so much hydrogen.", "The cohesive energy is relative to free atoms, and not to free molecules.", "A label such as H1 counts that element's sites, in the structure's order.", "The formation energy is relative to hcp Mg, H₂ molecules, orthorhombic S₈ and O₂ molecules.", "In a crystal of molecules, the gap in r²SCAN+rVV10 was typically 35 to 45% narrower than by G₀W₀ in our tests."], "values": {"formation_energy_eV_per_atom": -1.323, "energy_above_hull_meV_per_atom": 32, "cohesive_energy_eV_per_atom": 3.92, "band_gap_eV": 6.18, "gap_is_direct": false, "least_direct_gap_eV": 6.27, "density_g_per_cm3": 1.75, "volume_Å3_per_atom": 10.3, "magnetic_order": "none", "dimensions_of_bonding": 0, "is_polar": false, "nearest_neighbours_Å": {"H–O": 0.97, "S–O": 1.46, "Mg–O": 2.05}, "neighbours": {"Mg": "6 O (4 at 2.05 and 2 at 2.06 Å) [MgO₆ octahedron]", "H1, H2, H3, H4, H5 and H6": "1 O at 0.97 Å, facing 1 O at 1.79 to 1.85 Å (O–H···O 164 to 178°)", "S": "3 O at 1.46 Å and 1 S at 2.16 Å", "O1, O2 and O3": "2 H at 0.97 Å (106 to 108° apart) and 1 Mg at 2.05 to 2.06 Å", "O4, O5 and O6": "1 S at 1.46 Å"}, "lowest_mixture_of_other_formulas": [{"formula": "(H3O)4(SO4)2·9H2O", "space_group": "Cm", "share_of_atoms": 0.654, "formation_energy_eV_per_atom": -1.133, "structure_is_from": "the Materials Project"}, {"formula": "MgSO4·H2O", "space_group": "C2/c", "share_of_atoms": 0.333, "formation_energy_eV_per_atom": -1.841, "structure_is_from": "the Materials Project"}, {"formula": "S", "share_of_atoms": 0.012}], "energy_above_that_mixture_meV_per_atom": 32}, "measured": ["Measured at an unlisted temperature: a = 6.506 Å, b = 6.747 Å, c = 6.819 Å, α = 101.72°, β = 96.76° and γ = 94.23° (Black et al., Acta Crystallographica B, 1975; COD 1100069). The relaxed volume is 4.0% smaller. In the measured cell, the relaxed fractional coordinates put every atom but H within 0.17 Å of its measured place, and every H within 0.33 Å. A measured place of H is often rough, above all where it was found with X-rays, which hardly see H and put it too near the atom that it is bonded to.", "Measured on MgS2O6(H2O)6 (phase not stated): density 1.666 g/cm³."], "structure": {"cell": {"a": 6.362, "b": 6.75, "c": 6.672, "alpha": 101.43, "beta": 95.63, "gamma": 94.6}, "sites": [["Mg", "1a", 0, 0, 0], ["H", "2i", 0.0741, 0.4096, 0.1752], ["H", "2i", 0.1687, 0.6649, 0.8356], ["H", "2i", 0.1969, 0.8438, 0.3007], ["H", "2i", 0.1964, 0.0763, 0.3944], ["H", "2i", 0.3004, 0.1431, 0.8066], ["H", "2i", 0.4018, 0.1576, 0.0308], ["S", "2i", 0.4933, 0.4546, 0.6455], ["O", "2i", 0.0347, 0.7018, 0.8837], ["O", "2i", 0.1325, 0.9662, 0.2834], ["O", "2i", 0.2963, 0.0778, 0.9239], ["O", "2i", 0.2936, 0.5982, 0.2994], ["O", "2i", 0.3291, 0.2831, 0.6026], ["O", "2i", 0.4365, 0.6335, 0.7832]], "relaxed_in": "r²SCAN+rVV10", "before_relaxation": {"source": "a measured one from the Crystallography Open Database", "space_group": "P-1", "cell": {"a": 6.506, "b": 6.747, "c": 6.819, "alpha": 101.72, "beta": 96.76, "gamma": 94.23}, "sites": [["Mg", "1a", 0, 0, 0], ["H", "2i", 0.04, 0.372, 0.174], ["H", "2i", 0.141, 0.68, 0.833], ["H", "2i", 0.181, 0.879, 0.293], ["H", "2i", 0.19, 0.048, 0.353], ["H", "2i", 0.29, 0.138, 0.841], ["H", "2i", 0.358, 0.149, 0.005], ["S", "2i", 0.4986, 0.455, 0.6403], ["O", "2i", 0.0435, 0.7081, 0.8715], ["O", "2i", 0.1429, 0.9635, 0.2739], ["O", "2i", 0.2832, 0.097, 0.9298], ["O", "2i", 0.2903, 0.5888, 0.3055], ["O", "2i", 0.3463, 0.2787, 0.5971], ["O", "2i", 0.439, 0.6307, 0.7737]]}}, "notes_on_the_results": {"notes": ["DFT reaches this structure both by itself and after a learned potential has taken the relaxation's first steps. No distortion of lower symmetry was looked for, except any that an order of spins or orbitals brings, so the crystal may be unstable against one.", "The strongest bonds, judged by their lengths, form separate MgO₆H₁₂ and S₂O₆ groups, and the shortest contact between those is H–O at 1.79 Å. Between atoms other than H it is O–O at 2.76 Å.", "Another structure of this formula, one from the Materials Project in space group P-1 too but with its atoms arranged differently, lies 640 meV per atom above the crystal.", "No moments survive from a start with parallel spins.", "The band gap is indirect, from the zone-boundary point k = (0.5, 0.5, −0.5) to a point near k = (0.03, 0.13, −0.27). The least direct gap lies at a point near k = (0.04, 0.16, −0.36). Here k is in the reciprocal axes of the conventional cell."]}, "run_times": {"relaxation_and_ground_state": ["The learned potential PET-MAD, first guess at the structure, which DFT may not use (27 atoms): 19 s on 4 vCPUs (AMD EPYC).", "r²SCAN+rVV10 single point, 2 runs (27 atoms, 36 k-points, spin-polarised): 8 s each on 16 vCPUs (AMD EPYC).", "r²SCAN+rVV10 relaxation, 3 runs (27 atoms): from 13 s (3×3×3 k-mesh, 8 steps) to 16 s (36 k-points, 11 steps) on 16 vCPUs (AMD EPYC), summing to 42 s.", "r²SCAN+rVV10 single point with band energies, 3 runs (27 atoms, 36 k-points): from 6 s (bands at 15 k-points) to 12 s (bands at 151 k-points) on 16 vCPUs (AMD EPYC), summing to 26 s.", "Together these used 24 vCPU-minutes."]}}